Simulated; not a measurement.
{"film": "amorphous In–Ga–Zn oxide (In:Ga:Zn = 3:1:2)", "defect": "one H in an oxygen vacancy", "method": "Plane-wave PAW DFT in VASP 6.6.1, with the potentials In_d, Ga_d_GW, Zn, O and H, at 450 eV, in a periodic amorphous cell of about 72 metal atoms, made self-consistent at the one k-point (¼, ¼, ¼). Each run begins with a rough one in PBEsol, which in a charged cell gives a BRMIX warning, as it starts from neutral atoms. Every run is a single point at a structure that r²SCAN relaxed in our DFT code, in a cell that a learned potential had quenched. A defect's structure is a minimum from a search about one site. It needn't be the lowest there, nor its charge the stable one. The cell has one defect for about 100 O, and a uniform background cancels any charge. Its O are matched to the perfect film's by the least movement, which also names any vacant site, and a distance from the defect is from the nearest of that site and its H. r²SCAN and LAK are meta-GGAs, and HSE06 is a screened hybrid. A hyperfine coupling, as ESR or ENDOR sees it, is between the cell's one unpaired electron and a nucleus, with the atoms at rest, scalar relativity and no spin–orbit coupling. It has an isotropic (Fermi contact) part and a dipolar one, and its principal values include both. The core's polarisation is included for O, and left out for the metals. The nuclear g-factors are 5.586 for ¹H, −0.758 for ¹⁷O, 1.231 for ¹¹⁵In, 1.344 for ⁶⁹Ga and 0.350 for ⁶⁷Zn, from PySCF's table. An atom's spin is that within its own sphere, so the atoms' spins add up to less than one, and H's small sphere holds only about 37% of a neutral H atom's. The spread is the share of the atoms over which the spin lies, by the participation ratio of their spins' sizes. The pattern's standard deviation is that in field of all the ESR lines together, resolved splittings included, from the couplings of all the cell's In, Ga and H, taken as those isotopes, over all directions, at a g of 2 and in a much greater field. It isn't one line's width, and where one nucleus gives most of it, ESR may see separate lines. In, Ga and Zn count as bonded to O within 2.65, 2.35 and 2.5 Å, and to H within 2.45, 2.2 and 2.25, and H to O within 1.3.", "film's_making": "The film is modelled by 7 cubic, periodic and stoichiometric cells of 168 atoms, with no surface and no hydrogen of their own. A learned potential cooled each from a melt, at 10 K/ps from 1,900 to 700 K, at no pressure. 1 more of this film's cells was dropped for beginning to crystallise. r²SCAN relaxed the cells to zero pressure, though a cube keeps a shear stress of about 1 GPa, and aged them: it put a vacancy (neutral, and +2) or a proton at each O, or a hydride beside each metal atom, relaxed, undid that and relaxed again, and kept any form that was over 0.04 eV lower with no O–O or metal–metal bond. A wider search can still find lower ones. A sputtered or ALD film isn't made so, and its structure may differ.", "known_errors": "Such a form is almost never the stable one, and many sites have none. Of about 2,100, 99% lay over the mean of the two neighbouring charges in HSE06, and a neutral H atom by 1.7 to 3.2 eV. In eight small radicals in r²SCAN, each element's largest principal values were on average within 3% of those of PySCF with all electrons. In another, whose spin lies in a p orbital of O, r²SCAN's isotropic part there was 50% too large, and HSE06's 4%. At a Zn with spin in its d shell, the core's term that is left out can exceed the isotropic coupling. In six defects' cells in r²SCAN, four k-points moved the largest isotropic coupling by at most 3%, though in three the gap closed, so a larger cell, which wasn't tried, might not hold the electron so. LAK's and HSE06's values are at r²SCAN's structure, and would differ at their own. No second code has repeated a film.", "lab_check": "Against the largest principal values at ten nuclei, of interstitial Zn in ZnSe, H in CaF₂, muonium in MgO and the radicals ZnH, GaO and InO, HSE06's median miss was 5%, with eight within 30%, which passes our bars of 15% and three quarters. r²SCAN's was 5%, and LAK's 6%. But the only Ga and In among them, in GaO and InO, were 46 and 68% too small in HSE06, 30 and 44% in r²SCAN, and 10 and 12% in LAK. We found no measured coupling of a vacancy, or in a film.", "series": "Hyperfine couplings: single H atoms in oxygen vacancies in amorphous In–Ga–Zn oxide (In:Ga:Zn = 3:1:2)", "cell": {"name": "cell 3, site 135", "atoms_with_no_defect": "In36 Ga12 Zn24 O96", "side_Å": 13.04, "film's_density_g/cm³": 6.19}, "charge": "0", "hydrogen_is": "H on metal", "metals_about_the_vacant_site_in_the_perfect_film": "In2Ga", "atoms_within_4_Å_of_the_defect_or_described_below,_by_their_numbers_in_this_cell,_xyz_in_Å": "the vacant site: -2.00 -0.66 0.61; H 167: 0.00 0.00 0.00; Ga 45: -1.48 -2.27 0.96; In 27: 1.62 0.97 -0.38; In 14: -1.08 0.96 1.46; In 12: -3.52 0.31 -0.98; O 124: -2.22 1.70 -0.17; O 142: -4.46 -0.14 0.93; O 123: 0.38 -2.36 0.93; O 139: 0.36 2.41 0.86; O 164: 2.40 -0.28 1.30; Ga 36: 1.29 -1.39 2.22; O 135: -2.17 -3.47 -0.32; O 165: 0.80 2.23 -1.91; O 102: -1.71 -2.86 2.70; O 79: -3.82 -1.62 -1.67; O 106: -0.05 -0.32 3.06; Ga 40: -4.02 -3.12 -0.60; In 30: -0.72 3.22 -0.85; O 114: 3.16 -0.22 -1.35; Zn 70: -1.47 -1.42 3.99; Zn 65: -4.62 -0.10 2.88; O 131: -3.03 -0.15 4.05; O 136: -2.01 2.49 2.65; O 149: 3.33 2.13 0.28; In 21: -0.94 -4.77 3.02", "electrons": "one more than O²⁻, OH⁻, H⁻ and H₂ need", "spin's_spread": {"r²SCAN": 0.037, "LAK": 0.038, "HSE06": 0.034}, "atom_with_the_most_spin_in_its_sphere": {"r²SCAN": "Ga 45", "LAK": "Ga 45", "HSE06": "Ga 45"}, "nuclei,_which_are_any_H_and_the_atoms_with_the_most_spin_or_contact_density": [{"nucleus": "¹H of atom 167", "neighbours_(and_how_many_O_each_metal_has)": "In at 1.93 Å (5 O), In at 2.05 Å (4 O); nearest O at 2.56 and 2.58 Å", "spin_in_s,_p_and_d": {"r²SCAN": "0.032 0.001 0.000", "LAK": "0.029 0.001 0.000", "HSE06": "0.028 0.001 0.000"}, "isotropic_coupling_MHz": {"r²SCAN": 125, "LAK": 114, "HSE06": 108}, "principal_values_MHz": {"r²SCAN": [120, 121, 132], "LAK": [109, 110, 122], "HSE06": [103, 104, 117]}}, {"nucleus": "⁶⁹Ga of atom 45", "neighbours": "O at 1.85, 1.86 and 1.88 Å; nearest metal Ga at 3.09 Å", "from_the_defect_Å": 1.72, "in_the_perfect_film": "O at 1.80, 1.85, 1.85 and 1.86 Å; nearest metal Ga at 3.10 Å", "moved_from_there_Å": 0.12, "spin_in_s,_p_and_d": {"r²SCAN": "0.117 0.112 0.004", "LAK": "0.121 0.111 0.002", "HSE06": "0.119 0.112 0.006"}, "isotropic_coupling_MHz": {"r²SCAN": 2279, "LAK": 2379, "HSE06": 2287}, "principal_values_MHz": {"r²SCAN": [2208, 2210, 2418], "LAK": [2304, 2306, 2528], "HSE06": [2216, 2217, 2429]}}, {"nucleus": "¹⁷O of atom 102", "neighbours_(and_how_many_O_each_metal_has)": "Ga at 1.85 Å (3 O), Zn at 1.95 Å (4 O), In at 2.08 Å (5 O)", "from_the_defect_Å": 3.04, "in_the_perfect_film": "Ga at 1.85 Å (4 O), Zn at 1.94 Å (4 O), In at 2.06 Å (5 O)", "moved_from_there_Å": 0.14, "spin_in_s,_p_and_d": {"r²SCAN": "0.006 0.042 0.000", "LAK": "0.006 0.046 0.000", "HSE06": "0.006 0.041 0.000"}, "isotropic_coupling_MHz": {"r²SCAN": -53.9, "LAK": -55.5, "HSE06": -54.1}, "principal_values_MHz": {"r²SCAN": [-44.8, -45.3, -71.7], "LAK": [-46.7, -46.7, -73.1], "HSE06": [-45.0, -45.6, -71.7]}}, {"nucleus": "¹⁷O of atom 135", "neighbours_(and_how_many_O_each_metal_has)": "Ga at 1.88 Å (3 O), Ga at 1.90 Å (4 O), Ga at 1.95 Å (4 O)", "from_the_defect_Å": 2.96, "in_the_perfect_film": "Ga at 1.86 Å (4 O), Ga at 1.90 Å (4 O), Ga at 1.93 Å (4 O)", "moved_from_there_Å": 0.07, "spin_in_s,_p_and_d": {"r²SCAN": "0.005 0.041 0.000", "LAK": "0.005 0.045 0.000", "HSE06": "0.005 0.039 0.000"}, "isotropic_coupling_MHz": {"r²SCAN": -46.5, "LAK": -47.7, "HSE06": -45.9}, "principal_values_MHz": {"r²SCAN": [-37.7, -38.1, -63.7], "LAK": [-38.7, -39.2, -65.1], "HSE06": [-37.2, -37.7, -62.8]}}, {"nucleus": "¹¹⁵In of atom 14", "neighbours": "O at 2.12, 2.12, 2.15 and 2.29 Å; H at 2.05 Å; nearest metal Zn at 3.21 Å", "from_the_defect_Å": 2.05, "in_the_perfect_film": "O at 2.07, 2.10, 2.13, 2.19 and 2.32 Å; nearest metal Zn at 3.09 Å", "moved_from_there_Å": 0.22, "spin_in_s,_p_and_d": {"r²SCAN": "0.008 0.013 0.007", "LAK": "0.006 0.013 0.007", "HSE06": "0.010 0.015 0.007"}, "isotropic_coupling_MHz": {"r²SCAN": 238, "LAK": 175, "HSE06": 271}, "principal_values_MHz": {"r²SCAN": [213, 219, 281], "LAK": [149, 155, 221], "HSE06": [245, 250, 320]}}, {"nucleus": "¹¹⁵In of atom 27", "neighbours": "O at 2.14, 2.17, 2.18, 2.24 and 2.27 Å; H at 1.93 Å; nearest metal Zn at 3.19 Å", "from_the_defect_Å": 1.93, "in_the_perfect_film": "O at 2.09, 2.09, 2.15, 2.15 and 2.19 Å; nearest metal Zn at 3.11 Å", "moved_from_there_Å": 0.16, "spin_in_s,_p_and_d": {"r²SCAN": "0.008 0.012 0.006", "LAK": "0.009 0.013 0.005", "HSE06": "0.010 0.012 0.005"}, "isotropic_coupling_MHz": {"r²SCAN": 242, "LAK": 232, "HSE06": 262}, "principal_values_MHz": {"r²SCAN": [225, 227, 274], "LAK": [215, 217, 263], "HSE06": [244, 246, 294]}}, {"nucleus": "¹¹⁵In of atom 21", "neighbours": "O at 2.08, 2.08, 2.09, 2.21 and 2.25 Å; nearest metal In at 3.18 Å", "from_the_defect_Å": 4.88, "in_the_perfect_film": "O at 2.06, 2.07, 2.08, 2.21 and 2.30 Å; nearest metal In at 3.15 Å", "moved_from_there_Å": 0.04, "spin_in_s,_p_and_d": {"r²SCAN": "0.005 0.004 0.001", "LAK": "0.004 0.004 0.001", "HSE06": "0.005 0.004 0.001"}, "isotropic_coupling_MHz": {"r²SCAN": 138, "LAK": 120, "HSE06": 123}, "principal_values_MHz": {"r²SCAN": [133, 134, 147], "LAK": [115, 116, 130], "HSE06": [118, 118, 132]}}], "ESR_pattern's_standard_deviation_mT": {"whole": {"r²SCAN": 98.9, "LAK": 100.8, "HSE06": 100.4}, "without_the_nucleus_that_adds_most": {"r²SCAN": 38.6, "LAK": 33.3, "HSE06": 41.5}}, "run_times": ["r²SCAN single point with spin, and hyperfine couplings, in VASP (168 atoms): 2,799 s on 16 vCPUs (AMD EPYC).", "LAK single point with spin, and hyperfine couplings, in VASP (168 atoms): 3,586 s on 16 vCPUs (AMD EPYC).", "HSE06 single point with spin, and hyperfine couplings, in VASP (168 atoms): 3,002 s on 32 vCPUs (Intel Xeon)."]}